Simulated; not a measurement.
{"property": "migration barrier of a dopant or an impurity", "host": "Au", "host_structure": "fcc", "guest": "Pd", "defect": "Pd on a site of Au, paired with a vacancy of Au", "definition": "The highest point of the lowest path that was found on which the guest can travel without end in at least one direction, counted from the defect's lowest form (a form is a relaxed local minimum). As for diffusion in equilibrium, the path needn't pass through that form, though a guest that starts there has to get out of it first. Only paths on which the vacancy stays within 4.2 Å of the guest's site count, so the path has any way that the vacancy needs round the guest as well as their exchange. It leaves out the energy to form the vacancy.", "method": "Plane-wave PAW DFT in our DFT code, on the host's r²SCAN lattice, with the supercell fixed and all atoms free. Forms were relaxed from many starts and joined by climbing-image elastic bands, in r²SCAN at 420 eV, in 108 sites with 2×2×2 k-points. In all it took 7 relaxations and 7 bands in r²SCAN. r²SCAN's barrier is from single points on the deciding structures, at 520 eV with 4×4×4 k-points. It has no spin polarisation. There is no zero-point, thermal, spin–orbit or added dispersion term.", "known_errors": "r²SCAN missed 10 measured activation energies of solutes in Cu and Al by 0.23 eV on average (at worst 0.56 too low). No other host was checked. The search can miss a lower form or path. A second one, with other random starts and twice the effort, moved 3 of 97 barriers by over 0.1 eV. VASP, on the same structures, came within 0.02 eV of 18 r²SCAN barriers of closed-shell defects in hosts with a gap, on average, and 0.11 at worst.", "migration_barrier_eV": {"r2SCAN": 0.96}, "r2SCAN_barrier_is_for_travel": "in all three dimensions", "highest_hop_in_which_the_guest_moves": {"top_over_the_lowest_form_eV": {"r2SCAN": 0.96}, "top_over_its_own_lower_end_in_r2SCAN_as_relaxed_eV": 0.74}, "diffusion_by_thermal_vacancies": {"about": "The activation energy is the formation energy, less the binding (positive if they attract), plus the migration barrier, all in r²SCAN.", "r2SCAN_vacancy_formation_eV": 0.46, "r2SCAN_binding_of_the_lowest_pair_eV": -0.01, "r2SCAN_activation_energy_eV": 1.43}, "directions": {"about": "These are r²SCAN's as relaxed, and those by extent count from form A. Directions and planes are in the conventional cell, and stand for their equivalents, which together may span more dimensions than one path does. All but the lowest had a lighter search, and so are upper bounds.", "r2SCAN_barriers_by_extent_of_travel_eV": {"in all three dimensions": 0.85}}, "path": {"about": "Structures and energies here are r²SCAN's as relaxed, before the final single points, and energies count from form A. A letter stands for all of a form's copies by symmetry, and a hop may be taken either way. Up to five of the lowest forms are listed, with those on the path. Other atoms than those named may lie well off their sites.", "forms": {"A": {"r2SCAN_energy_eV": 0.0, "is": "Pd on a site of Au, with a site of Au empty 4.1 Å from its own. Nearest to the guest are 12 Au at 2.88 to 2.90 Å."}, "B": {"r2SCAN_energy_eV": 0.11, "is": "Pd on a site of Au, with a site of Au empty 2.9 Å from its own. Nearest to the guest are 11 Au at 2.85 to 2.90 Å."}}, "hops": [{"hop": 1, "between": ["B", "A"], "largest_moves": "Au by 2.8 Å", "r2SCAN_energies_along_it_eV": [0.11, 0.21, 0.41, 0.53, 0.48, 0.33, 0.1, 0.0]}, {"hop": 2, "between": ["B", "B"], "largest_moves": "Pd by 2.9 Å", "r2SCAN_energies_along_it_eV": [0.11, 0.24, 0.57, 0.85, 0.75, 0.57, 0.24, 0.11], "is_the_highest": true}], "a_sequence_of_hops_that_repeats": [1, 2, 1], "at_the_highest_saddle": "Nearest to the guest are 4 Au at 2.68 Å and 4 Au at 3.04 to 3.05 Å."}, "r2SCAN_as_relaxed_by_sites_in_the_supercell_eV": {"108": 0.85}, "structures": {"about": "The cells are the host's r²SCAN ones. The atoms are those within 4.5 Å of the guest, in Å from it, as r²SCAN relaxed them. The saddle needn't lie beside the lowest form.", "space_group": "Fm-3m (225)", "conventional_cell_ang": [[4.125, 0.0, 0.0], [0.0, 4.125, 0.0], [0.0, 0.0, 4.125]], "supercell_ang": [[0.0, 0.0, 12.374], [12.374, 0.0, 0.0], [0.0, 12.374, 0.0]], "lowest_form": ["Pd 0.00 0.00 0.00", "Au -0.01 -2.04 2.04", "Au -0.01 -2.04 -2.04", "Au -0.01 2.04 2.04", "Au -0.01 2.04 -2.04", "Au -2.08 -2.00 0.00", "Au -2.08 0.00 2.00", "Au -2.08 2.00 0.00", "Au -2.08 0.00 -2.01", "Au 2.06 -2.04 0.00", "Au 2.06 0.00 2.04", "Au 2.06 2.04 0.00", "Au 2.06 0.00 -2.04", "Au 0.01 -4.13 0.00", "Au 0.01 0.00 4.13", "Au 0.01 4.13 0.00", "Au 0.01 0.00 -4.13", "Au 4.15 0.00 0.00"], "highest_saddle": ["Pd 0.00 0.00 0.00", "Au 1.05 -1.05 2.23", "Au -1.05 1.05 2.23", "Au 1.05 -1.05 -2.23", "Au -1.05 1.05 -2.23", "Au -0.90 2.91 0.00", "Au -2.91 0.90 0.00", "Au 0.90 -2.91 0.00", "Au 2.91 -0.90 0.00", "Au 1.03 3.04 2.05", "Au 1.03 3.04 -2.05", "Au -3.04 -1.03 2.05", "Au 3.04 1.03 2.05", "Au -3.04 -1.03 -2.05", "Au 3.04 1.03 -2.05", "Au -1.03 -3.04 2.05", "Au -1.03 -3.04 -2.05", "Au 3.02 3.02 0.00", "Au -3.02 -3.02 0.00", "Au 1.05 1.05 4.18", "Au -1.05 -1.05 4.18", "Au 1.05 1.05 -4.18", "Au -1.05 -1.05 -4.18"]}, "warnings_in_any_run_including_those_set_aside": {"cutoff_below_recommended": "The cutoff of 420 eV is below the recommended 500 eV."}, "run_times": ["a stretch of the search, which is many r²SCAN relaxations and elastic bands, in our DFT code (107 atoms): 4,001 s on 32 vCPUs (AMD EPYC).", "r²SCAN single point, at the higher cutoff and on the finer mesh, in our DFT code, 3 runs (107 atoms): 748 to 1,072 s each on 16 vCPUs (AMD EPYC).", "r²SCAN relaxation and single point of a cell without the pair, in our DFT code, 3 runs (107 to 108 atoms): 552 to 1,093 s each on 16 vCPUs (AMD EPYC)."]}